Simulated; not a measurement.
{"formula": "ZnRhF6", "space_group": "P-31c", "property": "effective masses", "method": {"name": "r²SCAN without spin–orbit coupling or phonons, as the bare bands' conductivity masses, averaged over each edge's carriers at 300 K", "program": "The DFT code and BoltzTraP2 26.3.1", "known_error": "We have no test on magnets or on bands as narrow as its electrons' and holes', whose masses depend strongly on the functional, and whose real carriers often hop as small polarons."}, "notes": ["A carrier's mass is the harmonic mean over directions.", "The distance to the next band is the least at one k-point, among the states within 0.1 eV of the edge.", "The moments are held in their order, which a real crystal may have lost at 300 K. Another order, even of nearly the same energy, can halve or double a heavy mass.", "Values are capped at 50 mₑ. A heavier mass is only rough, and the interpolation's noise can make it far too light.", "Coordinates of k are in the reciprocal axes of the conventional cell.", "The remaining notes are on the crystal's structure and ground state.", "r²SCAN can choose the wrong magnetic order, or give one to a crystal that really has none."], "caution": "Some of these results are doubtful; see the notes after them.", "values": {"electron_mass_mₑ": 34, "electron_masses_by_direction_mₑ": {"in the ab plane": 23, "along c": "over 50"}, "electron_density_of_states_mass_mₑ": 14, "effective_density_of_conduction_states_at_300_K_per_cm3": 1.3e+21, "conduction_bottom_at": "Γ", "distance_to_the_next_conduction_band_of_its_spin_eV": 1.86, "hole_mass_mₑ": 21, "hole_masses_by_direction_mₑ": {"in the ab plane": 15, "along c": "over 50"}, "hole_density_of_states_mass_mₑ": 34, "effective_density_of_valence_states_at_300_K_per_cm3": 5.1e+21, "valence_top_at": "near k = (0.31, −0.02, 0.06)", "distance_to_the_next_valence_band_of_its_spin_eV": 0.0}, "structure": {"cell": {"a": 4.905, "c": 9.239}, "sites": [["Zn", "2c", "1/3", "2/3", 0.25], ["Rh", "2b", 0, 0, 0], ["F", "12i", 0.0113, 0.3227, 0.1218]], "relaxed_in": "r²SCAN", "starting_structure": "a calculated one from the Alexandria database"}, "ground_state": {"method": "r²SCAN", "program": "dft", "energy_above_hull_meV_per_atom": 6, "magnetic_order": "antiferromagnetic"}, "notes_on_the_results": {"notes": ["Electrons, whose edge lies at Γ: 23.3 mₑ in the ab plane and 850 along c, with a harmonic mean of 34.4. Their density-of-states mass, with all bands and valleys, is 14.1 mₑ. At the edge's own wavevector, the next band of its spin lies 2.32 eV higher. Among the states within 0.1 eV of the edge, that vertical distance falls to about 1.86 eV.", "Holes, whose edge lies at a point near k = (0.31, −0.02, 0.06): 14.6 mₑ in the ab plane and 260 along c, with a harmonic mean of 21.2. Their density-of-states mass, with all bands and valleys, is 34.5 mₑ. At the edge's own wavevector, the next band of its spin lies 0.17 eV lower. Among the states within 0.1 eV of the edge, that vertical distance falls to zero.", "HSE06 puts the valence top at M, so the holes' masses may differ from these.", "The gap of these bands, 0.42 eV, is well under HSE06's, 2.26, so their edges may be other states than the real ones, or have other shapes.", "The remaining notes are on the crystal's structure and ground state.", "The crystal lies 6 meV per atom above another structure of this formula, one from the Materials Project in space group R-3.", "Without a U, the gap in r²SCAN of a compound with moments on an open d shell can be several times too narrow.", "The ground state leaves out spin–orbit coupling, which is strong on Rh, and can change or remove the moments, and with them the order and any gap."]}, "run_times": {"this_property": ["r²SCAN single point with band energies, 6 runs (16 atoms, 256 k-points, spin-polarised): from 8 s (bands at 1 k-point) to 36 s (bands at 320 k-points) on 16 vCPUs (AMD EPYC), summing to 2.2 min.", "BoltzTraP2, band interpolation and Boltzmann transport (16 atoms, 10 bands, 227 irreducible k-points): 10 s on 4 vCPUs (AMD EPYC).", "Together these used 37 vCPU-minutes."]}}